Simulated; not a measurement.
{"formula": "YSc2Zn", "space_group": "Immm", "property": "surface energy and work function", "of": {"face": "(0 1 1)", "termination": "half a plane of Y, with Sc at 1.32 Å beneath it as cut"}, "method": {"name": "r²SCAN on a slab", "program": "dft", "known_error": "In our r²SCAN tests, work functions were 0.2 eV too low on average and up to 0.7 (37 faces of 16 crystals), and five elements' mean surface energies within 21% of measurement; compounds' are untested."}, "notes": ["The surface stress is rough: in our test on one face of a metal, it went from 0.8 to 1.9 N/m with the mesh and the thickness.", "The cut leaves half of one plane on each side, and a face that ends in a whole plane can have very different values.", "The cut breaks 19.3 Y–Sc (3.41 to 3.56 Å), 9.6 Sc–Sc (3.18 Å) and 9.6 Y–Zn (3.07 Å) bonds per nm², for the two new faces together.", "The slab is bare and stoichiometric. A learned potential (PET-OMat) chose its cut and starting positions, from which r²SCAN relaxed it. A reconstruction may have been missed, and no other thickness was tried."], "structure": {"cell": {"a": 3.485, "b": 5.057, "c": 10.795}, "sites": [["Y", "2a", 0, 0, 0], ["Sc", "4j", 0.5, 0, 0.2874], ["Zn", "2c", 0.5, 0.5, 0]], "relaxed_in": "r²SCAN", "starting_structure": "a calculated one from the Alexandria database", "slab": {"atoms": 24, "thickness_A": 13.7, "surface_cell": {"a": 3.48, "b": 11.92, "gamma": 90.0}}}, "values": {"surface_energy_J_per_m2": 1.38, "work_function_eV": 3.2, "tensile_surface_stress_averaged_over_directions_N_per_m": 1.1, "outer_atoms_move_out_from_slab_middle_A": {"Y": -0.2}}, "ground_state": {"method": "r²SCAN", "program": "dft", "energy_above_hull_meV_per_atom": 48, "magnetic_order": "none"}, "notes_on_the_results": {"notes": ["Another cut of this face gives 1.39 J/m², as the mean of its two sides."]}, "run_times": {"this_property": ["The learned potential PET-OMat, first guess at the structure, which DFT may not use (4 atoms): 7 s on 4 vCPUs (AMD EPYC).", "The learned potential PET-OMat, screening and relaxations of candidate slabs, 4 runs (at most 112 atoms): from 18 s (1 face) to 94 s (13 faces) on 16 vCPUs, summing to 2.6 min.", "r²SCAN relaxation in a fixed cell, 4 runs (cell with vacuum): from 30 s (12 atoms, 88 k-points, 4 steps) to 77 s (24 atoms, 36 k-points, 5 steps) on 16 vCPUs (Intel Xeon), summing to 3.2 min.", "r²SCAN single point, 5 runs: from 22 s (8 atoms, 1,200 k-points) to 2.0 min (12 atoms, 144 k-points, cell with vacuum) on 16 vCPUs, summing to 3.8 min.", "r²SCAN single point, 3 runs (4 atoms): from 73 s (2,106 k-points) to 1.8 min (2,288 k-points) on 4 vCPUs (Intel Xeon), summing to 4.2 min.", "Together these used 2.8 vCPU-hours.", "These runs were for 4 cuts of its faces together."]}}